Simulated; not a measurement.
{"formula": "GaAlAs2", "space_group": "I-42d", "property": "infrared spectrum", "method": {"name": "r²SCAN, from the harmonic vibrations at Γ and the Born charges", "program": "dft", "known_error": "In our tests of r²SCAN on 200 measured infrared and Raman lines of 41 crystals, half of the frequencies were within 1.6% and nine in ten within 7%, soft ones worst, but no intensity was compared with a measurement."}, "notes": ["By symmetry, the optical modes are A1 + 3B1, seen in Raman spectra alone; 3B2 + 6E, seen in both Raman and infrared spectra; and 2A2, seen in neither.", "Only a few kinds of bond are examined in naming a mode's motion, so it may also stretch others.", "The lines are at their harmonic, transverse frequencies. Stability away from Γ wasn't calculated. Intensities are areas, averaged over directions and for a mole of the formula as it's written. A relative one has the largest as 100, and is null where symmetry forbids the line. Brackets give the direction of the field that is absorbed. Only the main shares of the kinetic energy are given.", "The remaining notes are on the crystal's structure and ground state.", "The gap in r²SCAN is typically 20 to 30% too narrow, by our tests."], "structure": {"cell": {"a": 5.672, "c": 11.349}, "sites": [["Ga", "4a", 0, 0, 0], ["Al", "4b", 0, 0, 0.5], ["As", "8d", 0.2501, 0.25, 0.125]], "relaxed_in": "r²SCAN", "starting_structure": "a calculated one from the Alexandria database"}, "values": {"infrared_active_lines": 9, "strongest_line_cm-1": 355, "its_intensity_km_per_mol": 523, "total_intensity_km_per_mol": 1053, "highest_polar_longitudinal_frequency_cm-1": 377, "lines": [{"frequency_cm-1": 91, "symmetry": "E (⊥ c)", "relative_intensity": 0, "raman_active": true, "kinetic_energy": "As 50%, Ga 42%"}, {"frequency_cm-1": 115, "symmetry": "B1", "relative_intensity": null, "raman_active": true, "kinetic_energy": "As 44%, Ga 44%"}, {"frequency_cm-1": 117, "symmetry": "B2 (∥ c)", "relative_intensity": 0, "raman_active": true, "kinetic_energy": "As 51%, Ga 31%, Al 18%"}, {"frequency_cm-1": 131, "symmetry": "E (⊥ c)", "relative_intensity": 0, "raman_active": true, "kinetic_energy": "As 68%, Ga 16%, Al 16%"}, {"frequency_cm-1": 197, "symmetry": "A2", "relative_intensity": null, "raman_active": false, "kinetic_energy": "As 100%"}, {"frequency_cm-1": 197, "symmetry": "A1", "relative_intensity": null, "raman_active": true, "kinetic_energy": "As 100%"}, {"frequency_cm-1": 219, "symmetry": "A2", "relative_intensity": null, "raman_active": false, "kinetic_energy": "As 100%"}, {"frequency_cm-1": 229, "symmetry": "E (⊥ c)", "relative_intensity": 10, "raman_active": true, "kinetic_energy": "Ga 66%, As 28%", "motion": "stretches Ga–As"}, {"frequency_cm-1": 248, "symmetry": "E (⊥ c)", "relative_intensity": 21, "raman_active": true, "kinetic_energy": "As 53%, Ga 47%", "motion": "stretches Ga–As"}, {"frequency_cm-1": 250, "symmetry": "B1", "relative_intensity": null, "raman_active": true, "kinetic_energy": "Ga 54%, As 45%", "motion": "stretches Ga–As"}, {"frequency_cm-1": 257, "symmetry": "B2 (∥ c)", "relative_intensity": 17, "raman_active": true, "kinetic_energy": "As 59%, Ga 41%", "motion": "stretches Ga–As"}, {"frequency_cm-1": 336, "symmetry": "E (⊥ c)", "relative_intensity": 5, "raman_active": true, "kinetic_energy": "Al 82%, As 18%", "motion": "stretches Al–As"}, {"frequency_cm-1": 355, "symmetry": "B2 (∥ c)", "relative_intensity": 47, "raman_active": true, "kinetic_energy": "Al 71%, As 28%", "motion": "stretches Al–As"}, {"frequency_cm-1": 355, "symmetry": "E (⊥ c)", "relative_intensity": 100, "raman_active": true, "kinetic_energy": "Al 77%, As 22%", "motion": "stretches Al–As"}, {"frequency_cm-1": 365, "symmetry": "B1", "relative_intensity": null, "raman_active": true, "kinetic_energy": "Al 87%", "motion": "stretches Al–As"}]}, "ground_state": {"method": "r²SCAN", "program": "dft", "energy_above_hull_meV_per_atom": 4, "magnetic_order": "none"}, "notes_on_the_results": {"notes": ["The Born charges, as means over directions and each element's atoms, are 2.22 for Ga, 2.10 for Al and −2.16 for As."]}, "run_times": {"this_property": ["r²SCAN DFPT Γ-point phonons, permittivity and Born charges with their ground state (8 atoms, 75 k-points, 7×7×7 k-mesh for the density and further k-points of its own for the field's response): 45 s on 16 vCPUs (AMD EPYC)."]}}